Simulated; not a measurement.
{"formula": "Rb3NbF6", "space_group": "P-1", "property": "magnetic ground state among collinear orders", "method": {"name": "r²SCAN", "program": "dft", "known_error": "On insulators without a U in our tests, it told rightly whether a magnet has a net moment or is an antiferromagnet in 124 of 135, missed measured ordered moments by 0.4 μB on average, and gave an order to 9 of 22 that really have none. Its competing phases and elements may have used any of our builds. Put on one zero, their energies agreed within 0.13 meV per atom in nine of ten, but about one magnetic run in fifty ended in another state."}, "notes": ["The moments are spins alone, and a site's is that within a sphere whose radius is about 0.4 of its atom's shortest bond. That holds only a third to three quarters of a 4d or 5d ion's spin.", "A label such as F3 counts that element's sites, in the structure's order."], "caution": "Some of these results are doubtful; see the notes after them.", "structure": {"cell": {"a": 6.297, "b": 6.519, "c": 6.608, "alpha": 62.46, "beta": 61.92, "gamma": 59.59}, "sites": [["Rb", "1a", 0, 0, 0], ["Rb", "2i", 0.244, 0.2494, 0.2706], ["Nb", "1h", 0.5, 0.5, 0.5], ["F", "2i", 0.2158, 0.7947, 0.3509], ["F", "2i", 0.31, 0.6057, 0.8104], ["F", "2i", 0.332, 0.2264, 0.663]], "relaxed_in": "r²SCAN", "starting_structure": "a calculated one from the Alexandria database"}, "values": {"magnetic_order": "ferromagnetic", "kind_of_order_is_decided_in_this_method": false, "net_moment_μB_per_formula_unit": 2.0, "magnetisation_T": 0.12, "site_moments_μB": {"Nb": 0.98, "F3": 0.03}, "list_of_orders": [{"order": "spins opposed in none of the Nb–Nb pairs at 6.30 Å, all at 6.37 Å and none at 6.61 Å", "energy_meV_per_magnetic_atom": -0.1}, {"order": "spins opposed in all of the Nb–Nb pairs at 6.30 Å, all at 6.37 Å and all at 6.61 Å", "energy_meV_per_magnetic_atom": -0.1}, {"order": "spins opposed in all of the Nb–Nb pairs at 6.30 Å, none at 6.37 Å and none at 6.61 Å", "energy_meV_per_magnetic_atom": -0.1}, {"order": "spins opposed in all of the Nb–Nb pairs at 6.30 Å, none at 6.37 Å and all at 6.61 Å", "energy_meV_per_magnetic_atom": -0.1}, {"order": "parallel spins", "energy_meV_per_magnetic_atom": 0}]}, "ground_state": {"method": "r²SCAN", "program": "dft", "energy_above_hull_meV_per_atom": 47}, "notes_on_the_results": {"notes": ["By their coarse meshes of k-points, the list's energies can be several meV off.", "The lowest orders that were compared lie within 1 meV per magnetic atom of each other, so in this method the crystal would order only below about 10 K, if at all, unless other pairs of spins couple more strongly.", "The magnetic order is undecided, since the lowest states are too close to rank with confidence. One of them has opposed spins and no net moment, and the values are for another.", "No state is clearly lower than this one, of those found from nine collinear starts. The list's distances and energies, per Nb, are from rougher runs with fewer k-points, on the structure relaxed from parallel spins. With the full k-points, and relaxed only where that promised a gain, the best other state lies 0.1 meV per Nb lower. That is so slight that parallel spins are shown by convention. The list leaves out further states, from −0.1 up.", "Without a U, the gap in r²SCAN of a compound with moments on an open d shell can be several times too narrow."]}}